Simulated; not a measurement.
{"film": "amorphous In–Ga–Zn oxide (In:Ga:Zn = 1:1:4)", "defect": "an oxygen vacancy", "method": "Plane-wave PAW DFT in VASP 6.6.1, with the potentials In_d, Ga_d_GW, Zn, O and H, at 450 eV, in a periodic amorphous cell of about 72 metal atoms, made self-consistent at the one k-point (¼, ¼, ¼). Each run begins with a rough one in PBEsol, which in a charged cell gives a BRMIX warning, as it starts from neutral atoms. Every run is a single point at a structure that r²SCAN relaxed in our DFT code, in a cell that a learned potential had quenched. A defect's structure is a minimum from a search about one site. It needn't be the lowest there, nor its charge the stable one. The cell has one defect for about 100 O, and a uniform background cancels any charge. Its O are matched to the perfect film's by the least movement, which also names any vacant site, and a distance from the defect is from the nearest of that site and its H. r²SCAN and LAK are meta-GGAs, and HSE06 is a screened hybrid. A shift is a core electron's binding energy, as XPS sees it, less its element's mean in the perfect cell. An initial-state shift has no hole, and is that of the depth of r²SCAN's 1s level, for the metals too. A shift with the hole comes from the cost in total energy of taking an electron from one atom's O 1s, In 3d, Ga 2p or Zn 2p shell and out of the cell, while the valence electrons relax, without spin, and the atoms and the other core electrons are held. That cost less the 1s level's depth is set against its mean over eight O, or two atoms of that metal, drawn at random from the perfect cell, and the difference is added to the initial-state shift. A defect's cell is aligned with the perfect one on the levels of the half of the atoms that lie furthest from the defect. The atoms described are any hydroxyl's O, the nearest metal to any H on metal and, where electrons are trapped, the nearby metal or pair of metals whose spheres gain most s electrons in r²SCAN. Beside an H, those must also match the metals that hold the electrons in our DFT code. If that leaves no O or no metal, the most changed one is added, which is that within 4 Å whose 1s level the defect moves most, up or down. In, Ga and Zn count as bonded to O within 2.65, 2.35 and 2.5 Å, and to H within 2.45, 2.2 and 2.25, and H to O within 1.3.", "film's_making": "The film is modelled by 6 cubic, periodic and stoichiometric cells of 156 atoms, with no surface and no hydrogen of their own. A learned potential cooled each from a melt, at 10 K/ps from 1,900 to 700 K, at no pressure. 2 more of this film's cells were dropped for beginning to crystallise. r²SCAN relaxed the cells to zero pressure, though a cube keeps a shear stress of about 1 GPa, and aged them: it put a vacancy (neutral, and +2) or a proton at each O, or a hydride beside each metal atom, relaxed, undid that and relaxed again, and kept any form that was over 0.04 eV lower with no O–O or metal–metal bond. A wider search can still find lower ones. A sputtered or ALD film isn't made so, and its structure may differ.", "known_errors": "An initial-state shift can have the wrong sign beside a defect: in our first 450 or so defects, r²SCAN's hole added 0.4 to 1.0 eV at a hydroxyl, and took 0.3 to 1.0 eV from a metal with trapped electrons, 0.2 ± 0.1 from a hydride's metal and 0.1 ± 0.2 from an O beside a vacancy. Beside a charged defect that was alone, with no free carriers, the shifts would be roughly 0.2 eV higher for each positive charge and lower for each negative one, which can be 100% of them, and that isn't added. The few drawn atoms leave the zero of the shifts with a hole unsure by about 0.04 eV, or 8% of a shift of 0.5 eV. In five defects' cells, a cutoff of 600 eV or four k-points moved r²SCAN's shifts by at most 0.01 eV, or 2% of their mean size. Between gases, such shifts were within about 5% of those of PySCF with all electrons, though each metal had only two or three gases. No larger cell was tried, and no second code has repeated a film.", "lab_check": "Against hydroxyls' measured O 1s shifts in eight crystalline hydroxides and oxyhydroxides, r²SCAN's were 14% (0.16 eV) off on average, mostly too small, which passes our bar of 25%. LAK's and HSE06's were 12% off. In amorphous InGaZnO₄, ZnGa₂O₄ and ZnAl₂O₄, seven separations of O 1s from a metal's line, less the same in that metal's own oxide, were 92% (0.23 eV) off in r²SCAN, which misses that bar, though the sources themselves scatter by 0.1 to 0.3 eV. The shifts of metal–metal bonds in GaSe and InSe had the right sign and were 33% too small, but are too few for a test. No shift at a vacancy or a hydride was checked.", "series": "XPS shifts: oxygen vacancies in amorphous In–Ga–Zn oxide (In:Ga:Zn = 1:1:4)", "cell": {"name": "cell 1, site 83", "atoms_with_no_defect": "In12 Ga12 Zn48 O84", "side_Å": 12.49, "film's_density_g/cm³": 5.7}, "charge": "0", "metals_about_the_vacant_site_in_the_perfect_film": "Ga2Zn", "atoms_within_4_Å_of_the_defect_or_described_below,_by_their_numbers_in_this_cell,_xyz_in_Å": "the vacant site: 0.00 0.00 0.00; Ga 17: 0.95 0.52 -0.90; Ga 21: -0.33 0.61 1.49; Zn 40: -0.89 -1.37 -0.53; O 127: 0.17 1.70 -2.15; O 129: -2.66 -0.13 -0.87; O 131: 0.53 -2.59 0.98; O 83: 2.10 1.89 -0.24; O 78: 2.19 -0.53 -1.82; O 93: 0.78 -0.16 2.79; O 124: -2.10 0.24 2.01; O 110: -0.07 2.40 1.70; Ga 18: 1.66 -1.64 2.10; O 88: -0.32 -2.31 -2.17; O 153: 2.94 -0.76 1.06; Ga 23: -2.96 1.67 -0.72; O 98: -2.39 -2.61 0.09; Zn 32: 3.19 1.12 1.26; Zn 65: -3.36 -1.17 1.06; Zn 26: 1.56 -2.11 -2.75; Zn 71: 1.55 3.35 0.99; Zn 53: -0.88 1.16 -3.70", "atoms": [{"line": "O 1s of atom 131", "is": "the most changed O within 4 Å", "neighbours_(and_how_many_O_each_metal_has)": "Ga at 1.85 Å (4 O), Zn at 1.99 Å (4 O), Zn at 2.06 Å (4 O), Zn at 2.40 Å (4 O)", "from_the_defect_Å": 2.82, "in_the_perfect_film": "Ga at 1.82 Å (4 O), Zn at 1.96 Å (4 O), Zn at 1.98 Å (4 O)", "moved_from_there_Å": 0.27, "initial-state_shift_in_r²SCAN_eV": 0.1, "of_which_the_change_from_the_perfect_film_eV": 0.36, "shift_with_the_hole_eV": {"r²SCAN": 0.01, "LAK": 0.03, "HSE06": 0.0}}, {"line": "Ga 2p of atom 17", "is": "a metal with a share of the trapped electrons", "neighbours": "O at 1.86, 1.89 and 1.90 Å; nearest metal Zn at 2.66 Å", "from_the_defect_Å": 1.41, "in_the_perfect_film": "O at 1.82, 1.85, 1.85 and 1.86 Å; nearest metal Zn at 3.11 Å", "moved_from_there_Å": 0.46, "s_electrons_gained_in_r²SCAN": 0.07, "initial-state_shift_in_r²SCAN_eV": 0.18, "of_which_the_change_from_the_perfect_film_eV": 0.45, "shift_with_the_hole_eV": {"r²SCAN": -0.3, "LAK": -0.3, "HSE06": -0.3}}, {"line": "Ga 2p of atom 21", "is": "a metal with a share of the trapped electrons", "neighbours": "O at 1.81, 1.87 and 1.88 Å; nearest metal Ga at 2.71 Å", "from_the_defect_Å": 1.64, "in_the_perfect_film": "O at 1.81, 1.85, 1.86 and 1.88 Å; nearest metal Zn at 3.10 Å", "moved_from_there_Å": 0.22, "s_electrons_gained_in_r²SCAN": 0.05, "initial-state_shift_in_r²SCAN_eV": 0.26, "of_which_the_change_from_the_perfect_film_eV": 0.42, "shift_with_the_hole_eV": {"r²SCAN": -0.22, "LAK": -0.23, "HSE06": -0.2}}], "other_atoms_within_4_Å": {"columns": "the atom (and its neighbours), its distance from the defect in Å, its initial-state shift in r²SCAN, and the change in that from the perfect film, in eV", "rows": ["Zn 40 (4 O) 1.72 0.95 0.88", "O 127 (InGaZn) 2.75 -0.18 -0.15", "O 129 (Ga2Zn2) 2.80 0.42 -0.03", "O 83 (InGaZn2, was GaZn3) 2.83 -0.04 0.05", "O 78 (InGaZn) 2.89 -0.35 0.08", "O 93 (Ga2Zn) 2.90 -0.04 0.01", "O 124 (GaZn3) 2.92 0.29 0.00", "O 110 (GaZn2) 2.94 -0.41 -0.07", "Ga 18 (4 O) 3.14 -0.07 0.12", "O 88 (Zn4) 3.19 0.25 0.25", "O 153 (InGaZn) 3.21 -0.27 0.04", "Ga 23 (4 O) 3.47 0.30 -0.03", "O 98 (Zn4) 3.54 0.08 -0.05", "Zn 32 (4 O) 3.60 -0.05 0.02", "Zn 65 (5 O) 3.71 0.00 -0.09", "Zn 26 (4 O, was 5 O) 3.80 -0.11 0.35", "Zn 71 (5 O) 3.82 -0.47 0.11", "Zn 53 (4 O) 3.98 -0.37 -0.16"]}, "initial-state_shifts_in_r²SCAN_of_the_cell's_83_O": {"mean_change_from_the_perfect_film_of_the_11_within_4_Å_eV": 0.04, "greatest_eV": {"here": 0.84, "at_the_same_sites_in_the_perfect_film": 0.8}, "number_over_+0.8_eV": {"here": 1, "at_the_same_sites_in_the_perfect_film": 1}}, "mean_seconds_for_one_hole_on_16_vCPUs,_with_the_last_two_starting_from_r²SCAN's_orbitals": {"the start in PBEsol": 212, "r²SCAN": 280, "LAK": 324, "HSE06": 2256}, "run_times": ["r²SCAN ground state, with core levels and field gradients, in VASP, 2 runs (155 to 156 atoms): 685 to 739 s each on 16 vCPUs (AMD EPYC).", "single points with a core hole in r²SCAN, then LAK, then HSE06, in VASP, 3 runs (155 atoms): 2,458 to 3,635 s each on 16 vCPUs (AMD EPYC, Intel Xeon).", "LAK ground state, with core levels and field gradients, in VASP (155 atoms): 503 s on 16 vCPUs (Intel Xeon).", "HSE06 ground state, with core levels and field gradients, in VASP (155 atoms): 2,868 s on 16 vCPUs (AMD EPYC)."]}